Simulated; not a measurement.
{"series": "Wet etching of Zn(OH)(H₂O)₂–OGa(OH)₂(H₂O), with 3 further water molecules", "what_changes": "the etchant", "about": "These values are gathered from the members' own records, and the series may have further members that aren't given here. A pair of members is compared in the methods that have both. The methods disagree on it if two put it in opposite orders, each by more than any stated margin, and it's otherwise too close to tell if one is within that margin. Signs are counted likewise. A percentage is null where the mean size is within the margin. Agreement between methods doesn't show that they're right.", "quantities": [{"quantity": "the free-energy barrier at 25 °C, in kJ/mol, as the largest rise from the separate reactants, their complex or an intermediate", "methods_and_checks": ["Each cluster is a free molecule, whose name gives the bond that breaks after a dash, or as atoms 1 and 2 of its SMILES, and one step's rate isn't a film's etch rate. The functionals' values are def2-TZVPD single points by PySCF 2.15.1, in SMD water unless another continuum is named, on B3LYP-D4's structures, which a learned potential proposed, and with B3LYP-D4's vibrations. Any CCSD(T) is Psi4 1.11's DLPNO, with MP2's correction to the basis limit and ωB97M-V's solvation. The separate reactants are the cluster alone, and the etchant with its waters, each at 1 mol/L but for water, which is pure. Every method's barrier is along the path whose top is the lowest found by ωB97M-V, though it may start from a minimum beside that path, and every method's highest free energy is on that same path, which needn't be the lowest by the other methods. These calculations missed their check against measurements. ωB97M-V's barriers are 13 kJ/mol (17%) off on average for molecules in water, and order 49 of 53 clearly different pairs rightly, but its differences are about as far off as the measured ones are large. Against films' etch rates it's 27 kJ/mol (30%) off for Si, Ge and their compounds, and 44 (54%) too low for metals' oxides. It orders only 24 of 35 clear pairs of films rightly, and wrongly makes nitride faster than silica in dilute HF, and Ge slower than Si in H₂O₂.", "A metal starts with at most four neighbours here, fewer than it has in many solids, and so may react far more easily than its film. Its levels include its uptake of water, which is taken to be fast, so they aren't like for like with a nonmetal's. It can take up only the case's own few waters, which it shares with any second metal, so it may still have too few.", {"for": ["OH⁻", "H₃O⁺ (hydrolysis)"], "about": "Water's own path also runs in such a bath, so a barrier above water's doesn't mean that this etchant slows the step."}, {"for": ["HF with H₃O⁺", "HCl"], "about": "The etchant's parts start together, and the cost of bringing them together from a dilute bath is left out."}], "members": [{"member": "water", "note": "Hydrolysis. The cluster's form has OH(Ga) and OH(Ga)(Zn) in place of the named form's O(Ga)(Zn) and OH₂(Ga), since none was found that is clearly lower by ωB97M-V.", "ωB97M-V": 29.4, "PBE0-D3(BJ)": 38.5, "r²SCAN-D4": 32.6, "LC-ωPBE-D3(BJ)": 36.0, "ωB97M-V in C-PCM": 38.3}, {"member": "OH⁻", "note": "Hydrolysis. The cluster's form has OH(Ga) and OH(Ga)(Zn) in place of the named form's O(Ga)(Zn) and OH₂(Ga), since none was found that is clearly lower by ωB97M-V.", "ωB97M-V": 27.7, "PBE0-D3(BJ)": 30.9, "r²SCAN-D4": 26.9, "LC-ωPBE-D3(BJ)": 28.4, "ωB97M-V in C-PCM": 24.6}, {"member": "H₃O⁺ (hydrolysis)", "note": "Hydrolysis. The cluster's form has OH(Ga) and OH(Ga)(Zn) in place of the named form's O(Ga)(Zn) and OH₂(Ga), since none was found that is clearly lower by ωB97M-V.", "ωB97M-V": 21.1, "PBE0-D3(BJ)": 13.0, "r²SCAN-D4": 16.6, "LC-ωPBE-D3(BJ)": 15.4, "ωB97M-V in C-PCM": 23.7}, {"member": "HF", "note": "Binding first. The cluster's form has OH(Ga) and OH(Ga)(Zn) in place of the named form's O(Ga)(Zn) and OH₂(Ga), since none was found that is clearly lower by ωB97M-V.", "ωB97M-V": 30.6, "PBE0-D3(BJ)": 32.3, "r²SCAN-D4": 31.6, "LC-ωPBE-D3(BJ)": 33.9, "ωB97M-V in C-PCM": 35.1}, {"member": "F⁻", "note": "Binding first. The cluster's form has OH(Ga) and OH(Ga)(Zn) in place of the named form's O(Ga)(Zn) and OH₂(Ga), since none was found that is clearly lower by ωB97M-V.", "ωB97M-V": 29.5, "PBE0-D3(BJ)": 33.0, "r²SCAN-D4": 28.1, "LC-ωPBE-D3(BJ)": 36.5, "ωB97M-V in C-PCM": 26.7}, {"member": "HF₂⁻", "note": "Binding first. The cluster's form has OH(Ga) and OH(Ga)(Zn) in place of the named form's O(Ga)(Zn) and OH₂(Ga), since none was found that is clearly lower by ωB97M-V. Its record lists a doubt.", "ωB97M-V": 24.4, "PBE0-D3(BJ)": 19.6, "r²SCAN-D4": 21.3, "LC-ωPBE-D3(BJ)": 22.4, "ωB97M-V in C-PCM": 23.4}, {"member": "HF with H₃O⁺", "note": "Binding first. Its zero leaves out the coming together of HF and H₃O⁺ from a dilute bath, whose free energy is +21 kJ/mol by ωB97M-V at 1 mol/L, from three waters round each. The cluster's form has OH(Ga) and OH(Ga)(Zn) in place of the named form's O(Ga)(Zn) and OH₂(Ga), since none was found that is clearly lower by ωB97M-V.", "ωB97M-V": 31.1, "PBE0-D3(BJ)": 29.1, "r²SCAN-D4": 30.4, "LC-ωPBE-D3(BJ)": 31.8, "ωB97M-V in C-PCM": 30.3}, {"member": "H₃PO₄", "note": "Binding first. The cluster's form has OH(Ga) and OH(Ga)(Zn) in place of the named form's O(Ga)(Zn) and OH₂(Ga), since none was found that is clearly lower by ωB97M-V.", "ωB97M-V": 33.7, "PBE0-D3(BJ)": 16.5, "r²SCAN-D4": 27.1, "LC-ωPBE-D3(BJ)": 23.2, "ωB97M-V in C-PCM": 35.0}, {"member": "HCl", "note": "Binding first. Its zero leaves out the coming together of Cl⁻ and H₃O⁺ from a dilute bath, whose free energy is +22 kJ/mol by ωB97M-V at 1 mol/L, from three waters round each. The cluster's form has OH(Ga) and OH(Ga)(Zn) in place of the named form's O(Ga)(Zn) and OH₂(Ga), since none was found that is clearly lower by ωB97M-V.", "ωB97M-V": 20.7, "PBE0-D3(BJ)": 31.8, "r²SCAN-D4": 21.7, "LC-ωPBE-D3(BJ)": 27.9, "ωB97M-V in C-PCM": 20.1}, {"member": "H₂O₂, keeping its O–O bond", "note": "Binding first. The cluster's form has OH(Ga) and OH(Ga)(Zn) in place of the named form's O(Ga)(Zn) and OH₂(Ga), since none was found that is clearly lower by ωB97M-V.", "ωB97M-V": 26.4, "r²SCAN-D4": 20.3, "ωB97M-V in C-PCM": 35.4}, {"member": "oxalic acid", "note": "Binding first. The cluster's form has OH(Ga) and OH(Ga)(Zn) in place of the named form's O(Ga)(Zn) and OH₂(Ga), since none was found that is clearly lower by ωB97M-V. Its record lists a doubt.", "ωB97M-V": 30.9, "PBE0-D3(BJ)": 27.0, "r²SCAN-D4": 30.5, "LC-ωPBE-D3(BJ)": 30.5, "ωB97M-V in C-PCM": 42.3}]}, {"quantity": "the path's highest free energy above the separate reactants at 25 °C, in kJ/mol", "methods_and_checks": ["Each cluster is a free molecule, whose name gives the bond that breaks after a dash, or as atoms 1 and 2 of its SMILES, and one step's rate isn't a film's etch rate. The functionals' values are def2-TZVPD single points by PySCF 2.15.1, in SMD water unless another continuum is named, on B3LYP-D4's structures, which a learned potential proposed, and with B3LYP-D4's vibrations. Any CCSD(T) is Psi4 1.11's DLPNO, with MP2's correction to the basis limit and ωB97M-V's solvation. The separate reactants are the cluster alone, and the etchant with its waters, each at 1 mol/L but for water, which is pure. Every method's barrier is along the path whose top is the lowest found by ωB97M-V, though it may start from a minimum beside that path, and every method's highest free energy is on that same path, which needn't be the lowest by the other methods. These calculations missed their check against measurements. ωB97M-V's barriers are 13 kJ/mol (17%) off on average for molecules in water, and order 49 of 53 clearly different pairs rightly, but its differences are about as far off as the measured ones are large. Against films' etch rates it's 27 kJ/mol (30%) off for Si, Ge and their compounds, and 44 (54%) too low for metals' oxides. It orders only 24 of 35 clear pairs of films rightly, and wrongly makes nitride faster than silica in dilute HF, and Ge slower than Si in H₂O₂.", "A metal starts with at most four neighbours here, fewer than it has in many solids, and so may react far more easily than its film. Its levels include its uptake of water, which is taken to be fast, so they aren't like for like with a nonmetal's. It can take up only the case's own few waters, which it shares with any second metal, so it may still have too few.", {"for": ["OH⁻", "H₃O⁺ (hydrolysis)"], "about": "Water's own path also runs in such a bath, so a barrier above water's doesn't mean that this etchant slows the step."}, {"for": ["HF with H₃O⁺", "HCl"], "about": "The etchant's parts start together, and the cost of bringing them together from a dilute bath is left out."}], "members": [{"member": "water", "ωB97M-V": 24.9, "PBE0-D3(BJ)": 25.9, "r²SCAN-D4": 17.8, "LC-ωPBE-D3(BJ)": 30.8, "ωB97M-V in C-PCM": 28.6}, {"member": "OH⁻", "ωB97M-V": -2.7, "PBE0-D3(BJ)": -0.4, "r²SCAN-D4": -9.6, "LC-ωPBE-D3(BJ)": 4.7, "ωB97M-V in C-PCM": -21.8}, {"member": "H₃O⁺ (hydrolysis)", "ωB97M-V": -36.5, "PBE0-D3(BJ)": -34.3, "r²SCAN-D4": -40.8, "LC-ωPBE-D3(BJ)": -30.7, "ωB97M-V in C-PCM": -44.6}, {"member": "HF", "PBE0-D3(BJ)": -1.3, "r²SCAN-D4": -14.8, "LC-ωPBE-D3(BJ)": 0.1, "ωB97M-V in C-PCM": -17.0}, {"member": "F⁻", "ωB97M-V": 25.7, "PBE0-D3(BJ)": 27.5, "r²SCAN-D4": 15.3, "LC-ωPBE-D3(BJ)": 36.5, "ωB97M-V in C-PCM": 15.1}, {"member": "HF₂⁻", "ωB97M-V": 6.7, "PBE0-D3(BJ)": 9.4, "r²SCAN-D4": -8.8, "LC-ωPBE-D3(BJ)": 17.0, "ωB97M-V in C-PCM": -8.5}, {"member": "HF with H₃O⁺", "ωB97M-V": -58.5, "PBE0-D3(BJ)": -45.7, "r²SCAN-D4": -53.3, "LC-ωPBE-D3(BJ)": -44.6, "ωB97M-V in C-PCM": -70.6}, {"member": "H₃PO₄", "ωB97M-V": -44.3, "PBE0-D3(BJ)": -42.8, "r²SCAN-D4": -52.3, "LC-ωPBE-D3(BJ)": -38.3, "ωB97M-V in C-PCM": -52.1}, {"member": "HCl", "ωB97M-V": -55.4, "PBE0-D3(BJ)": -43.8, "r²SCAN-D4": -48.8, "LC-ωPBE-D3(BJ)": -43.5, "ωB97M-V in C-PCM": -72.4}, {"member": "H₂O₂, keeping its O–O bond", "ωB97M-V": 18.1, "PBE0-D3(BJ)": 9.5, "r²SCAN-D4": 1.3, "ωB97M-V in C-PCM": 14.9}, {"member": "oxalic acid", "ωB97M-V": -36.2, "PBE0-D3(BJ)": -35.0, "r²SCAN-D4": -42.6, "LC-ωPBE-D3(BJ)": -28.0, "ωB97M-V in C-PCM": -25.1}]}, {"quantity": "the free energy of the whole reaction with the neutral reagent, between separate molecules with no explicit water at 25 °C, in kJ/mol", "methods_and_checks": ["Each cluster is a free molecule, whose name gives the bond that breaks after a dash, or as atoms 1 and 2 of its SMILES, and one step's rate isn't a film's etch rate. The functionals' values are def2-TZVPD single points by PySCF 2.15.1, in SMD water unless another continuum is named, on B3LYP-D4's structures, which a learned potential proposed, and with B3LYP-D4's vibrations. Any CCSD(T) is Psi4 1.11's DLPNO, with MP2's correction to the basis limit and ωB97M-V's solvation. The separate reactants are the cluster alone, and the etchant with its waters, each at 1 mol/L but for water, which is pure.", "Against eight measured equilibria, ωB97M-V's net reactions are 28 kJ/mol (109%) too favourable for the four in which HF replaces a borate's OH, and 6 (47%) off on average for the rest.", {"for": ["HF"], "about": "Against the NBS tables (Wagman et al., J. Phys. Chem. Ref. Data 11, Suppl. 2, 1982), ωB97M-V in SMD hydrates a lone HF 14 kJ/mol (43%) too weakly, and a water 4 kJ/mol (16%) too strongly, which by itself makes the side with HF too high."}], "members": [{"member": "water", "note": "The form of [OH][Zn](<-[OH2])(<-[OH2])[O][Ga]([OH])([OH])<-[OH2] that is used has OH(Ga) and OH(Ga)(Zn) in place of the named form's O(Ga)(Zn) and OH₂(Ga), since none was found that is clearly lower by ωB97M-V.", "ωB97M-V": 63.7, "PBE0-D3(BJ)": 70.6, "r²SCAN-D4": 71.0, "LC-ωPBE-D3(BJ)": 67.1, "CCSD(T)": 59.6, "ωB97M-V in C-PCM": 85.1}, {"member": "HF", "note": "The form of [OH][Zn](<-[OH2])(<-[OH2])[O][Ga]([OH])([OH])<-[OH2] that is used has OH(Ga) and OH(Ga)(Zn) in place of the named form's O(Ga)(Zn) and OH₂(Ga), since none was found that is clearly lower by ωB97M-V.", "ωB97M-V": 10.8, "PBE0-D3(BJ)": 18.4, "r²SCAN-D4": 17.7, "LC-ωPBE-D3(BJ)": 12.1, "CCSD(T)": 10.0, "ωB97M-V in C-PCM": 30.3}, {"member": "H₃PO₄", "note": "The form of [OH][Zn](<-[OH2])(<-[OH2])[O][Ga]([OH])([OH])<-[OH2] that is used has OH(Ga) and OH(Ga)(Zn) in place of the named form's O(Ga)(Zn) and OH₂(Ga), since none was found that is clearly lower by ωB97M-V. The form of O=P(O)(O)[O][Zn]([OH])(<-[OH2])<-[OH2] that is used has O(P) and OH₂(Zn) in place of the named form's OH(P) and OH(Zn), since none was found that is clearly lower by ωB97M-V.", "ωB97M-V": -7.8, "PBE0-D3(BJ)": -5.7, "r²SCAN-D4": -1.4, "LC-ωPBE-D3(BJ)": -9.7, "CCSD(T)": -10.0, "ωB97M-V in C-PCM": 27.5}, {"member": "HCl", "note": "The form of [OH][Zn](<-[OH2])(<-[OH2])[O][Ga]([OH])([OH])<-[OH2] that is used has OH(Ga) and OH(Ga)(Zn) in place of the named form's O(Ga)(Zn) and OH₂(Ga), since none was found that is clearly lower by ωB97M-V.", "ωB97M-V": -42.1, "PBE0-D3(BJ)": -38.6, "r²SCAN-D4": -33.8, "LC-ωPBE-D3(BJ)": -38.0, "CCSD(T)": -43.0, "ωB97M-V in C-PCM": -24.2}, {"member": "H₂O₂, keeping its O–O bond", "note": "The form of [OH][Zn](<-[OH2])(<-[OH2])[O][Ga]([OH])([OH])<-[OH2] that is used has OH(Ga) and OH(Ga)(Zn) in place of the named form's O(Ga)(Zn) and OH₂(Ga), since none was found that is clearly lower by ωB97M-V.", "ωB97M-V": 67.9, "PBE0-D3(BJ)": 74.4, "r²SCAN-D4": 71.7, "LC-ωPBE-D3(BJ)": 73.0, "CCSD(T)": 65.1, "ωB97M-V in C-PCM": 85.8}, {"member": "oxalic acid", "note": "The form of [OH][Zn](<-[OH2])(<-[OH2])[O][Ga]([OH])([OH])<-[OH2] that is used has OH(Ga) and OH(Ga)(Zn) in place of the named form's O(Ga)(Zn) and OH₂(Ga), since none was found that is clearly lower by ωB97M-V. The form of O=C(O)C(=O)[O][Zn]([OH])(<-[OH2])<-[OH2] that is used has O(C) and OH₂(Zn) in place of the named form's OH(C) and OH(Zn), since none was found that is clearly lower by ωB97M-V.", "ωB97M-V": -6.5, "PBE0-D3(BJ)": -6.7, "r²SCAN-D4": -1.4, "LC-ωPBE-D3(BJ)": -7.9, "CCSD(T)": -5.3, "ωB97M-V in C-PCM": 27.7}], "agreement": {"margin": 4.0, "all methods": {"on_each_member's_sign": {"agree": 4, "disagree": 2}, "on_each_pair's_order": {"agree": 11, "disagree": 0, "too_close_to_tell": 4}}, "PBE0-D3(BJ) against ωB97M-V": {"on_each_member's_sign": {"agree": 6, "disagree": 0}, "on_each_pair's_order": {"agree": 13, "disagree": 0, "too_close_to_tell": 2}, "mean_difference": 4.4, "mean_absolute_difference_as_percent_of_the_mean_size": 13.5, "mean_absolute_difference_in_changes_between_members_as_percent_of_their_mean_size": 7.2}, "r²SCAN-D4 against ωB97M-V": {"on_each_member's_sign": {"agree": 4, "disagree": 0, "too_close_to_tell": 2}, "on_each_pair's_order": {"agree": 13, "disagree": 0, "too_close_to_tell": 2}, "mean_difference": 6.3, "mean_absolute_difference_as_percent_of_the_mean_size": 19.0, "mean_absolute_difference_in_changes_between_members_as_percent_of_their_mean_size": 3.8}, "LC-ωPBE-D3(BJ) against ωB97M-V": {"on_each_member's_sign": {"agree": 6, "disagree": 0}, "on_each_pair's_order": {"agree": 14, "disagree": 0, "too_close_to_tell": 1}, "mean_difference": 1.77, "mean_absolute_difference_as_percent_of_the_mean_size": 8.7, "mean_absolute_difference_in_changes_between_members_as_percent_of_their_mean_size": 6.9}, "CCSD(T) against ωB97M-V": {"on_each_member's_sign": {"agree": 6, "disagree": 0}, "on_each_pair's_order": {"agree": 14, "disagree": 0, "too_close_to_tell": 1}, "mean_difference": -1.6, "mean_absolute_difference_as_percent_of_the_mean_size": 6.0, "mean_absolute_difference_in_changes_between_members_as_percent_of_their_mean_size": 4.3}, "ωB97M-V in C-PCM against ωB97M-V": {"on_each_member's_sign": {"agree": 4, "disagree": 2}, "on_each_pair's_order": {"agree": 11, "disagree": 0, "too_close_to_tell": 4}, "mean_difference": 24.4, "mean_absolute_difference_as_percent_of_the_mean_size": 73.5, "mean_absolute_difference_in_changes_between_members_as_percent_of_their_mean_size": 17.6}}}]}